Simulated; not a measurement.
{"title": "Sn dissolved in CuAl₂", "series": ["Guests in CuAl₂, on the Al site", "Guests in CuAl₂, on the Cu site", "Sn in intermetallic compounds, on a host atom's site"], "method": "Plane-wave PAW DFT in our DFT code, in a neutral periodic cell of the ideal crystal, of fixed size, at 0 K, with no zero-point energy or spin–orbit coupling. The learned potential PET-MAD-S 1.6 proposed starting structures, and gives none of the values. r²SCAN relaxed them with quicker settings: a 2×2×2 k-mesh, a smearing of 0.2 eV, coarser grids, larger cores for a host's late metals, and plane waves that fade out around 390 eV. r²SCAN's energies are single points at those structures, on a 6×6×5 mesh (interpolated from a coarser one) with that cutoff at 450 eV and a search for lower electronic and magnetic states, and are extrapolated from a smearing of 0.1 eV to none. PBEsol, RPBE and optB86b-vdW gave single points on the coarse mesh, with spin only where r²SCAN has moments and with those structures stretched to each one's own lattice, and take r²SCAN's correction for the mesh.", "definitions": "A solution energy is that of putting one guest atom in the crystal, and is positive where that costs energy. The guest comes from white (β) Sn. A removed host atom goes to a reservoir at either of two limits. Each is where the host meets that pure element (face-centred cubic Cu; face-centred cubic Al) or, if that comes first, where the other element's vacancies cost nothing. Each method has its own limits, which are named as in r²SCAN. These are outer bounds, which ignore antisites, the host's other compounds and any that the guest would form. A relaxation volume is by how much the defect would swell the crystal at a fixed shape (which the bulk modulus also assumes), from the cell's pressure. The strain energy is roughly what that swelling would take off the solution energy, and hasn't been taken off. A route's highest saddle includes the making of any vacancy, and so is its activation energy in equilibrium, along its easiest direction. Routes and sites that aren't listed aren't compared, and may be lower.", "known_errors": "These solution energies haven't been checked against measurements. In compounds, activation energies were on average 51% off the measured ones, and 9 of 10 were too high. That misses our mark for the values. In tests, a final mesh 1.6 times as dense moved 9 solution energies by 0.03 eV on average (0.9% of their size, and 0.06 eV at most). Cells of twice the size moved 15 solution energies by 0.05 eV on average (1.4% of their size, and 0.19 eV at most). VASP in our DFT code's place moved 9 solution energies by 0.01 eV on average (0.3% of their size, and 0.03 eV at most).", "doubts": ["Some of these results are doubtful; see the notes after them."], "host": {"name": "CuAl₂", "structure": "the θ phase", "space_group": "I4/mcm (140)", "r²SCAN lattice constants, Å": [6.001, 6.001, 4.801], "r²SCAN bulk modulus, GPa": 114, "supercell": "96 sites, at least 12 Å from their images", "formation energy, eV per atom": {"r²SCAN": -0.16, "PBEsol": -0.17, "RPBE": -0.15, "optB86b-vdW": -0.16}, "r²SCAN mean Bader charges, e": {"Cu": -2.1, "Al": 1.06}, "r²SCAN chemical potentials, in eV from the pure elements'": {"Cu-rich": {"Cu": 0.0, "Al": -0.24}, "Al-rich": {"Cu": -0.48, "Al": 0.0}}}, "sites": {"on the Cu site": {"solution energy, eV": {"against pure Cu": {"r²SCAN": 2.24, "PBEsol": 2.01, "RPBE": 1.87, "optB86b-vdW": 1.89}, "Cu-rich": {"r²SCAN": 2.24, "PBEsol": 2.01, "RPBE": 1.87, "optB86b-vdW": 1.89}, "Al-rich": {"r²SCAN": 1.76, "PBEsol": 1.48, "RPBE": 1.41, "optB86b-vdW": 1.42}}, "agreement": "r²SCAN, PBEsol, RPBE and optB86b-vdW put its value against pure Cu from 1.87 to 2.24 eV, a spread of 17% of r²SCAN's value.", "in r²SCAN": {"guest's nearest atoms' distances, Å": {"Cu": [2.47, 2.47], "Al": [2.79, 2.79, 2.79, 2.79, 2.79, 2.79, 2.79, 2.79]}, "guest's moment, μB": 0.0, "relaxation volume, Å³": 20.0, "those distances in the perfect crystal, Å": {"Cu": [2.4, 2.4], "Al": [2.56, 2.56, 2.56, 2.56, 2.56, 2.56, 2.56, 2.56]}, "guest's distance from the site, Å": 0.0, "largest move of a host atom, Å": 0.24, "strain energy of the fixed cell, eV": 0.1, "atoms around the guest (x y z from it, Å)": "Cu 0.00 0.00 -2.47; Cu 0.00 0.00 2.47; Al 1.00 2.24 -1.33; Al -1.00 -2.24 -1.33; Al 2.24 -1.00 -1.33; Al -2.24 -1.00 1.33; Al -2.24 0.99 -1.33; Al -0.99 2.24 1.33; Al 0.99 -2.24 1.33; Al 2.24 0.99 1.34"}}, "on the Al site": {"solution energy, eV": {"against pure Al": {"r²SCAN": 0.7, "PBEsol": 0.54, "RPBE": 0.56, "optB86b-vdW": 0.57}, "Cu-rich": {"r²SCAN": 0.46, "PBEsol": 0.28, "RPBE": 0.33, "optB86b-vdW": 0.33}, "Al-rich": {"r²SCAN": 0.7, "PBEsol": 0.54, "RPBE": 0.56, "optB86b-vdW": 0.57}}, "agreement": "r²SCAN, PBEsol, RPBE and optB86b-vdW put its value against pure Al from 0.54 to 0.70 eV, a spread of 23% of r²SCAN's value.", "in r²SCAN": {"guest's nearest atoms' distances, Å": {"Cu": [2.65, 2.65, 2.65, 2.65], "Al": [2.75, 2.98, 2.99, 3.08, 3.08, 3.08, 3.08, 3.22, 3.22, 3.33, 3.33]}, "guest's moment, μB": 0.0, "relaxation volume, Å³": 8.8, "those distances in the perfect crystal, Å": {"Cu": [2.56, 2.56, 2.56, 2.56], "Al": [2.7, 2.85, 2.85, 3.07, 3.07, 3.07, 3.07, 3.19, 3.19, 3.19, 3.19]}, "guest's distance from the site, Å": 0.13, "largest move of a host atom, Å": 0.17, "strain energy of the fixed cell, eV": 0.02, "atoms around the guest (x y z from it, Å)": "Cu 2.18 0.89 -1.21; Cu -0.89 -2.18 -1.21; Cu -0.89 -2.18 1.21; Cu 2.18 0.89 1.21; Al -1.94 1.95 0.00; Al 1.21 -1.21 -2.44; Al 1.21 -1.21 2.45; Al -1.85 -0.09 -2.46; Al 0.09 1.85 -2.46; Al -1.85 -0.09 2.46; Al 0.09 1.85 2.46; Al -2.97 -1.22 0.00; Al 1.23 2.98 0.00; Al 1.20 -3.11 0.00; Al 3.11 -1.19 0.00"}}}, "compared": {"Cu-rich": {"lowest of these sites": {"r²SCAN": "Al site", "PBEsol": "Al site", "RPBE": "Al site", "optB86b-vdW": "Al site"}, "each route's highest saddle over the guest on its lowest site, eV": {"by Al vacancies": {"r²SCAN": 1.63, "PBEsol": 1.74, "RPBE": 1.53, "optB86b-vdW": 1.63}}}, "Al-rich": {"lowest of these sites": {"r²SCAN": "Al site", "PBEsol": "Al site", "RPBE": "Al site", "optB86b-vdW": "Al site"}, "each route's highest saddle over the guest on its lowest site, eV": {"by Al vacancies": {"r²SCAN": 1.87, "PBEsol": 2.0, "RPBE": 1.76, "optB86b-vdW": 1.86}}}}, "notes_on_the_results": {"doubts": ["The route by Al vacancies has doubts, which its own record lists."]}, "run_times": ["r²SCAN relaxation of the perfect supercell, in our DFT code (96 atoms): 31 s on 16 vCPUs (AMD EPYC).", "r²SCAN single points at the full cutoff, on the fine mesh with a search for lower electronic states, and on the coarse mesh, in our DFT code, 3 runs (96 atoms): 420 to 473 s each on 16 vCPUs (AMD EPYC).", "single points in PBEsol, RPBE, optB86b-vdW, in our DFT code, 3 runs (96 atoms): 53 to 102 s each on 8 vCPUs (AMD EPYC).", "relaxations of a reference crystal or molecule in each functional, in our DFT code, 8 runs (1 to 6 atoms): 5 to 119 s each on 8 vCPUs (AMD EPYC).", "a search for single sites' forms with the learned potential PET-MAD-S 1.6, which only proposes structures, 2 runs (96 atoms): 66 to 109 s each on 4 vCPUs (AMD EPYC, Intel Xeon).", "r²SCAN relaxations of one site, in our DFT code, 2 runs (96 atoms): 32 to 50 s each on 8 vCPUs (AMD EPYC, Intel Xeon)."]}